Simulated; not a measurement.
{"series": "Films of Pt7Cu (space group Fm-3m) with diffuse faces", "what_changes": "the face and the current's direction", "about": "These values are gathered from the members' own records, and the series may have further members that aren't given here. A pair of members is compared in the methods that have both. The methods disagree on it if two put it in opposite orders, each by more than any stated margin, and it's otherwise too close to tell if one is within that margin. Signs are counted likewise. A percentage is null where the mean size is within the margin. Agreement between methods doesn't show that they're right.", "quantities": [{"quantity": "the resistivity at 10 nm and 295 K, in µΩ cm", "methods_and_checks": ["Plane-wave PAW DFT, on perfect crystals, each at its functional's own 0 K lattice. Each film or square line is a flawless single crystal at 295 K, with the bulk's bands, and with walls that are assumed to scatter every electron diffusely. Grain boundaries, liners, surface states and confinement are left out, so the narrowest widths only show that model's limit. It's solved in the relaxation-time approximation, in which each state takes the transport time of the nearest patch of the Fermi surface in the bulk's full Boltzmann solution for scattering by phonons. A mean is over 192 evenly spread orientations, as for long grains in series. This model passed its lab check on elemental metals' films. With diffuse faces the main method differed from 16 measured rises in resistivity of thin single-crystal films, of 6 elemental metals and nearly all from one laboratory, by 39% on average (12 too low), where our limit for passing is 50%, and gave about half of the one magnet's. It differed from 12 less certain values by a factor of 1.5 on average. An earlier study of this model missed a stricter limit on more films. Lines are unchecked. No compound has a firm check. The indices count a conventional cell whose a, b and c are 7.81, 7.81 and 7.81 Å."], "members": [{"member": "(001), with the current along [110]", "r²SCAN": 12.7, "PBEsol": 10.7, "RPBE": 13.1, "r²SCAN with spin–orbit coupling": 16.5}, {"member": "(001), with the current at right angles to [110]", "r²SCAN": 12.7, "PBEsol": 10.7, "RPBE": 13.1, "r²SCAN with spin–orbit coupling": 16.5}, {"member": "(110), with the current along [1-10]", "r²SCAN": 11.9, "PBEsol": 9.97, "RPBE": 12.3, "r²SCAN with spin–orbit coupling": 16.0}, {"member": "(110), with the current at right angles to [1-10]", "r²SCAN": 13.6, "PBEsol": 11.5, "RPBE": 14.0, "r²SCAN with spin–orbit coupling": 17.5}, {"member": "(111), with the current along [10-1]", "r²SCAN": 11.6, "PBEsol": 9.76, "RPBE": 12.1, "r²SCAN with spin–orbit coupling": 15.6}, {"member": "(111), with the current at right angles to [10-1]", "r²SCAN": 11.6, "PBEsol": 9.76, "RPBE": 12.1, "r²SCAN with spin–orbit coupling": 15.6}], "agreement": {"margin": 0.1, "all methods": {"on_each_member's_sign": {"agree": 6, "disagree": 0}, "on_each_pair's_order": {"agree": 13, "disagree": 0, "too_close_to_tell": 2}}, "PBEsol against r²SCAN": {"on_each_member's_sign": {"agree": 6, "disagree": 0}, "on_each_pair's_order": {"agree": 13, "disagree": 0, "too_close_to_tell": 2}, "mean_difference": -1.95, "mean_absolute_difference_as_percent_of_the_mean_size": 15.8, "mean_absolute_difference_in_changes_between_members_as_percent_of_their_mean_size": 13.1}, "RPBE against r²SCAN": {"on_each_member's_sign": {"agree": 6, "disagree": 0}, "on_each_pair's_order": {"agree": 13, "disagree": 0, "too_close_to_tell": 2}, "mean_difference": 0.433, "mean_absolute_difference_as_percent_of_the_mean_size": 3.5, "mean_absolute_difference_in_changes_between_members_as_percent_of_their_mean_size": 5.7}, "r²SCAN with spin–orbit coupling against r²SCAN": {"on_each_member's_sign": {"agree": 6, "disagree": 0}, "on_each_pair's_order": {"agree": 13, "disagree": 0, "too_close_to_tell": 2}, "mean_difference": 3.93, "mean_absolute_difference_as_percent_of_the_mean_size": 31.8, "mean_absolute_difference_in_changes_between_members_as_percent_of_their_mean_size": 15.6}}}]}